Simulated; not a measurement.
{"film": "amorphous In–Ga–Zn oxide (In:Ga:Zn = 2:1:1)", "defect": "one added H", "series": "Added H atoms in amorphous In–Ga–Zn oxide (In:Ga:Zn = 2:1:1), from site to site", "method": "Plane-wave PAW DFT in our DFT code, at the one k-point (¼, ¼, ¼) and at the film's own fixed lattice. r²SCAN found the structures, with the middle of a smooth cutoff at 330 eV in the searches and then at 540 eV. HSE06, DD-PBE0 and HISS are single points at those structures, at 510 eV. DD-PBE0 has 1/ε∞ = 0.267 of exact exchange, by the film's calculated ε∞, and HISS is a double range-separated hybrid. An even number of electrons was relaxed without spin, and then tested for a lower magnetic state in r²SCAN, but in the hybrids only at saddles with a narrow gap. \"HSE06, relaxed\" is no single point, but has each structure converged again in HSE06. At each charge DFT relaxed starting structures about the site, and for a full shell that stayed there a learned potential proposed more. The lowest form at the site was taken, which needn't be the lowest in the cell. Where hops were searched, it then settled, step by step, into any lower minimum that it reaches with its electrons kept, either over less than 0.2 eV or, if that minimum is no hop away, by a way no higher than its lowest hop. Values are for the settled form unless they say otherwise. H was searched throughout one sphere, of radius 3.5 Å about an O, so its forms lie at different places. At +1 it's a hydroxyl. At −1 it was searched as H⁻ on metal, and separately as a hydroxyl beside two electrons that metals trap within 4.2 Å of the H, and a level takes the lower of those in each method unless it says otherwise. That second search mostly began by drawing two metals together as the O between them made way. It had no learned potential, hops or settling, so how fast its form arises is unknown, and charge 0 wasn't started from it. A hop moves an O or H by over 1.5 Å to another site, or changes what an H is bonded to. It keeps any trapped electrons at every minimum and saddle on its way, and in r²SCAN has a barrier back of at least 0.15 eV. Its barrier is r²SCAN's highest saddle over the start, with no zero-point energy or correction for images. Where it has several, those within 0.1 eV of that one were tested too, and some lower ones, as where its prefactor is large. Its rate adds the waiting time over any of them that lengthens the wait by a quarter or more in some method. An untested one may still be the slowest. A rate is along that one way, and counts no time in any minimum but the start. A hop's end may fall further. A single hop may be undone, so these aren't the activation energies of diffusion. Climbing-image nudged elastic bands (NEBs) ran towards the likeliest neighbouring minima. A saddle was sought at each hump, and any that converged was relaxed down both sides, until saddles, or NEBs with no hump, joined the two ends, or a few rounds had run. The lowest hops found are given, with each sort of end in turn. Rates are from harmonic transition-state theory with quantum modes and no thermal expansion, times Skodje and Truhlar's tunnelling factor for a parabolic barrier. A prefactor is one saddle's rate divided by exp(−barrier/kT), so it includes the zero-point energy, which the barrier leaves out. Every method's rate has r²SCAN's prefactor, in which any other mode within 15 cm⁻¹ of zero counts as 15. The modes are the whole cell's, at the lower cutoff. Structures and charges are r²SCAN's. In, Ga and Zn count as bonded to O within 2.65, 2.35 and 2.5 Å, and to H within 2.45, 2.2 and 2.25. A bond to O is broken or made if it passes that by 0.15 Å on both sides. Coordinates are in Å from the O, the vacant site, the H or the middle of two H.", "film's_making": "The film is modelled by 8 cubic, periodic and stoichiometric cells of 171 atoms, with no surface and no hydrogen of their own. A learned potential cooled each from a melt, at 10 K/ps from 1,900 to 700 K, at no pressure. r²SCAN relaxed the cells to zero pressure, though a cube keeps a shear stress of about 1 GPa, and aged them: it put a vacancy (neutral, and +2) or a proton at each O, or a hydride beside each metal atom, relaxed, undid that and relaxed again, and kept any form that was over 0.04 eV lower with no O–O or metal–metal bond. A wider search can still find lower ones. A sputtered or ALD film isn't made so, and its structure may differ.", "known_errors": "At 34 sites r²SCAN's search was repeated with twice the effort and another seed. Of their 50 lowest barriers, 37 stayed within 0.05 eV. The rest moved by a median of 24%, and three several-fold, mostly as the defect began in another form. At the full cutoff and with opposite finite differences, 12 hops' r²SCAN prefactors moved by 0.08 of a decade (root mean square; 20%), but the harmonic approximation itself wasn't tested. Converged again in cells eight times as large, in r²SCAN at the lower cutoff, 61 barriers moved by 0.10 eV (root mean square; 12% of their mean), and most where the defect rearranges the film widely. Nine more had saddles whose filled level lay over r²SCAN's conduction edge or within 0.3 eV of it, and at least four of those ionised. Even with their electrons kept at the defect, the nine fell by 25% on average (17% in HSE06 at those structures), and two by over 75%. At the same structures, 31 r²SCAN barriers differed in VASP by 0.05 eV (root mean square; 6%). Against the RPA at the same structures, 36 barriers of defects with H were on average 12% lower in r²SCAN, and 7 to 8% in HSE06 and DD-PBE0, while HISS's scattered by 12%. For 24 of bare vacancies, the root mean square difference was 5% in HSE06 and DD-PBE0, 10% in r²SCAN and 14% in HISS. ", "lab_check": "We found no measurement of single hops in a film, or of H⁻'s, so only H⁺'s long-range diffusion was tested. For H⁺ in crystalline In₂O₃, HSE06's diffusivity at 450 °C was 6 times the measured one, within our bar of 30 times, but its activation energy was 44% (0.21 eV) too high, which misses our bar of 25%. In amorphous InGaZnO₄, HSE06's diffusivity (a geometric mean of eight cells) was off from four measured ones by a factor of 12 (from the logarithms' root mean square), within the bar of 30, being about 12 times too low at 100 °C and 19 times too high at 400. Its activation energy was 54% (0.44 eV) over the slope through those four, which misses the bar of 25%, and the other methods' were 46 to 68% over. The search was widened after the first comparison, in which HSE06 had a factor of 14 and 61%. The four are from one study, by way of a later paper's figure, of films rich in H whose ratio we took to be 1:1:1, and don't lie on one line: deuterium's slope up to 200 °C is 0.89 eV, and H's from 300 °C is 1.29. In crystalline ZnO, where we set no bar as measured slopes disagree, HSE06's diffusivity at 300 °C was about 85 times two measured ones, which traps may lower. Models of films' anneals and transistors' drift that were built on like calculations have missed their tests against measurements.", "cell": {"atoms": "In36 Ga18 Zn18 O99", "side_Å": 13.07, "film's_density_g/cm³": 6.1}, "site": "cell 1, site 85, an O that was chosen at random, apart from its cell's others", "charges": [{"charge": "+1", "start": {"hydrogen_is": "a hydroxyl", "hydrogen": [{"nearest_O_Å": 0.986, "next_O_Å": 1.89, "between_those_O_Å": 2.81, "nearest_O's_metals": "In at 2.17 Å (5 O), In at 2.29 Å (6 O), In at 2.37 Å (6 O)", "Bader_charge_e": 0.6}]}, "search": "14 relaxations at neighbouring places, 39 NEBs and 46 saddles", "hops": [{"hop": "the proton moves to another O", "saddles_on_the_way": 2, "at_the_highest": "a rearrangement on the way", "H_moves_Å": [2.36], "film's_change": {"furthest_move": "Zn by 2.08 Å", "move_over_0.5_Å": "2 Zn, 4 O and 1 Ga", "bonds_broken": "1 Ga–O and 1 Zn–O", "bonds_made": "1 In–O, 1 Ga–O and 3 Zn–O"}, "saddle": {"its_unstable_mode_moves_most": "Zn", "hydrogen": [{"nearest_O_Å": 0.968, "next_O_Å": 2.48, "between_those_O_Å": 2.8, "nearest_O's_metals": "Ga at 1.87 Å (4 O), In at 2.14 Å (5 O)", "Bader_charge_e": 0.61}], "moving_O's_metals": "In at 2.08 Å (5 O), In at 2.24 Å (6 O), Zn at 2.29 Å (4 O), In at 2.44 Å (6 O)", "atoms_within_3.5_Å_of_the_moving_O_xyz": "O 0.00 0.00 0.00; In 0.32 0.25 -2.04; In -1.83 -0.30 1.25; Zn 1.97 -1.16 -0.15; In -0.28 2.35 0.61; O 0.72 2.30 -1.46; O -0.47 -0.14 2.90; O -2.32 1.84 1.08; O 0.73 -2.11 -2.23; O 1.72 2.49 0.93; O 2.48 -0.12 -2.00; O -3.15 -0.93 -0.28; O -1.62 -2.32 1.92", "imaginary_wavenumber_cm⁻¹": 56}, "end": {"hydrogen_is": "a hydroxyl", "hydrogen": [{"nearest_O_Å": 0.971, "next_O_Å": 2.35, "between_those_O_Å": 3.26, "nearest_O's_metals": "Ga at 1.88 Å (4 O), In at 2.16 Å (5 O)", "Bader_charge_e": 0.62}]}, "end_over_the_start_eV": {"r²SCAN": 0.38, "HSE06": 0.49, "DD-PBE0": 0.5, "HISS": 0.67, "HSE06, relaxed": 0.49}, "barrier_eV": {"r²SCAN": 0.75, "HSE06": 0.86, "DD-PBE0": 0.88, "HISS": 1.11, "HSE06, relaxed": 0.85}, "barrier's_range_across_methods": {"eV": 0.36, "percent_of_their_mean": 40}, "repeats": [{"method": "Exact exchange with RPA correlation in our DFT code, on r²SCAN's orbitals, with a screening cutoff of 200 eV and at the same k-point and structures. The program warns of so coarse a mesh, but in one InGaZnO₄ cell a 2×2×2 one moved a level and two barriers by under 0.01 eV (about 1% of a barrier).", "barrier_eV": 0.73}], "zero-point_change_eV": -0.1, "other_saddles_that_slow_it": [{"over_r²SCAN's_highest_eV": {"r²SCAN": -0.23, "HSE06": -0.24, "DD-PBE0": -0.24, "HISS": -0.28}, "imaginary_wavenumber_cm⁻¹": 76, "zero-point_change_eV": -0.07, "prefactor_THz": {"100 °C": 41.0, "250 °C": 29.0, "400 °C": 25.0}}], "rates": {"100 °C": {"prefactor_THz": 690.0, "log10_of_the_rate_per_second": {"r²SCAN": 4.7, "HSE06": 3.3, "DD-PBE0": 2.9, "HISS": -0.2, "HSE06, relaxed": 3.3}, "range_in_decades": 4.9, "H's_rate_over_D's": 1.0}, "250 °C": {"prefactor_THz": 500.0, "log10_of_the_rate_per_second": {"r²SCAN": 7.4, "HSE06": 6.4, "DD-PBE0": 6.2, "HISS": 4.0, "HSE06, relaxed": 6.4}, "range_in_decades": 3.4, "H's_rate_over_D's": 1.0}, "400 °C": {"prefactor_THz": 450.0, "log10_of_the_rate_per_second": {"r²SCAN": 8.9, "HSE06": 8.1, "DD-PBE0": 7.9, "HISS": 6.3, "HSE06, relaxed": 8.1}, "range_in_decades": 2.6, "H's_rate_over_D's": 1.0}}, "notes": ["Its rates, and H's over D's (in r²SCAN), count the other saddle given too, while the barrier and the prefactor beside them are those of r²SCAN's highest alone. A height over it is from single points at both saddles, as the search left them, with spin tested only at a narrow gap. Relaxed HSE06 takes HSE06's."]}, {"hop": "the proton moves to another O", "saddles_on_the_way": 1, "H_moves_Å": [2.3], "film's_change": {"furthest_move": "O by 0.54 Å", "move_over_0.5_Å": "2 O", "bonds_made": "1 Ga–O"}, "saddle": {"its_unstable_mode_moves_most": "H", "hydrogen": [{"nearest_O_Å": 1.205, "next_O_Å": 1.29, "between_those_O_Å": 2.41, "nearest_O's_metals": "Ga at 1.97 Å (5 O), In at 2.18 Å (6 O), In at 2.41 Å (6 O)", "Bader_charge_e": 0.59}], "atoms_within_3.5_Å_of_the_moving_H_xyz": "H 0.00 0.00 0.00; O -0.99 0.03 -0.69; O 0.63 0.29 1.08; In -0.93 1.80 0.58; Ga -0.99 -1.94 -0.73; O 0.79 -2.08 -1.04; In 0.09 -1.28 2.39; O -1.12 -2.49 1.04; In 2.28 1.85 1.25; O 0.79 3.12 0.56; Zn 1.66 -1.56 -2.58", "imaginary_wavenumber_cm⁻¹": 1170}, "end": {"hydrogen_is": "a hydroxyl", "hydrogen": [{"nearest_O_Å": 0.971, "next_O_Å": 2.42, "between_those_O_Å": 2.86, "nearest_O's_metals": "Ga at 2.19 Å (5 O), In at 2.23 Å (6 O), In at 2.29 Å (6 O)", "Bader_charge_e": 0.57}]}, "end_over_the_start_eV": {"r²SCAN": 0.39, "HSE06": 0.46, "DD-PBE0": 0.47, "HISS": 0.58, "HSE06, relaxed": 0.46}, "barrier_eV": {"r²SCAN": 1.1, "HSE06": 1.16, "DD-PBE0": 1.18, "HISS": 1.29, "HSE06, relaxed": 1.15}, "barrier's_range_across_methods": {"eV": 0.19, "percent_of_their_mean": 16}, "zero-point_change_eV": -0.15, "rates": {"100 °C": {"prefactor_THz": 3400.0, "log10_of_the_rate_per_second": {"r²SCAN": 0.7, "HSE06": -0.1, "DD-PBE0": -0.4, "HISS": -1.9, "HSE06, relaxed": 0.0}, "range_in_decades": 2.6, "H's_rate_over_D's": 6.4}, "250 °C": {"prefactor_THz": 650.0, "log10_of_the_rate_per_second": {"r²SCAN": 4.3, "HSE06": 3.7, "DD-PBE0": 3.5, "HISS": 2.4, "HSE06, relaxed": 3.7}, "range_in_decades": 1.9, "H's_rate_over_D's": 3.3}, "400 °C": {"prefactor_THz": 310.0, "log10_of_the_rate_per_second": {"r²SCAN": 6.3, "HSE06": 5.8, "DD-PBE0": 5.7, "HISS": 4.8, "HSE06, relaxed": 5.9}, "range_in_decades": 1.4, "H's_rate_over_D's": 2.5}}}, {"hop": "the proton moves to another O", "saddles_on_the_way": 1, "H_moves_Å": [2.14], "film's_change": {"furthest_move": "O by 0.47 Å"}, "saddle": {"its_unstable_mode_moves_most": "H", "hydrogen": [{"nearest_O_Å": 1.187, "next_O_Å": 1.28, "between_those_O_Å": 2.37, "nearest_O's_metals": "Ga at 1.92 Å (4 O), Zn at 1.96 Å (3 O), In at 2.23 Å (5 O)", "Bader_charge_e": 0.62}], "atoms_within_3.5_Å_of_the_moving_H_xyz": "H 0.00 0.00 0.00; O -1.09 -0.22 -0.43; O 1.11 -0.45 0.44; In -0.48 -1.99 0.78; Zn -0.60 0.05 -2.31; Ga 1.54 -0.08 2.28; O -0.24 -0.96 2.63; Ga -2.96 0.02 -0.12; In 3.07 -0.46 -0.38; O 0.84 0.97 -2.91; O -1.48 2.01 2.05; O 1.43 1.78 2.41; O 0.32 -3.39 -0.62", "imaginary_wavenumber_cm⁻¹": 1056}, "end": {"hydrogen_is": "a hydroxyl", "hydrogen": [{"nearest_O_Å": 0.975, "next_O_Å": 2.0, "between_those_O_Å": 2.65, "nearest_O's_metals": "Ga at 1.99 Å (5 O), In at 2.15 Å (5 O), In at 2.31 Å (5 O)", "Bader_charge_e": 0.6}]}, "end_over_the_start_eV": {"r²SCAN": 0.74, "HSE06": 0.81, "DD-PBE0": 0.82, "HISS": 0.93, "HSE06, relaxed": 0.8}, "barrier_eV": {"r²SCAN": 1.15, "HSE06": 1.25, "DD-PBE0": 1.28, "HISS": 1.49, "HSE06, relaxed": 1.24}, "barrier's_range_across_methods": {"eV": 0.33, "percent_of_their_mean": 26}, "zero-point_change_eV": -0.19, "rates": {"100 °C": {"prefactor_THz": 51000.0, "log10_of_the_rate_per_second": {"r²SCAN": 1.1, "HSE06": -0.2, "DD-PBE0": -0.6, "HISS": -3.4, "HSE06, relaxed": -0.1}, "range_in_decades": 4.5, "H's_rate_over_D's": 5.4}, "250 °C": {"prefactor_THz": 10000.0, "log10_of_the_rate_per_second": {"r²SCAN": 4.9, "HSE06": 4.0, "DD-PBE0": 3.7, "HISS": 1.7, "HSE06, relaxed": 4.0}, "range_in_decades": 3.2, "H's_rate_over_D's": 3.1}, "400 °C": {"prefactor_THz": 4800.0, "log10_of_the_rate_per_second": {"r²SCAN": 7.0, "HSE06": 6.3, "DD-PBE0": 6.1, "HISS": 4.5, "HSE06, relaxed": 6.4}, "range_in_decades": 2.5, "H's_rate_over_D's": 2.4}}, "notes": ["Its prefactor is unusually large, as the modes are much softer at the saddle. The harmonic rate may be too high."]}, {"hop": "the proton moves to another O", "saddles_on_the_way": 2, "at_the_highest": "H turns on its O", "H_moves_Å": [2.97], "film's_change": {"furthest_move": "O by 0.49 Å"}, "saddle": {"its_unstable_mode_moves_most": "H", "hydrogen": [{"nearest_O_Å": 0.959, "next_O_Å": 2.34, "between_those_O_Å": 2.86, "nearest_O's_metals": "In at 2.10 Å (5 O), In at 2.29 Å (6 O)", "Bader_charge_e": 0.5}], "atoms_within_3.5_Å_of_the_moving_H_xyz": "H 0.00 0.00 0.00; O 0.86 -0.19 0.38; In -1.05 1.58 -0.98; In 0.12 -1.93 1.28; O -1.13 1.72 1.12; O -1.26 -0.14 -2.05; In 2.34 1.51 -0.04; O 0.79 2.60 -0.85; O -1.77 -1.35 1.87; Ga -0.94 -1.98 -1.94; Zn 0.16 1.51 2.53; O -1.10 -2.80 -0.28; O 0.83 -2.23 -2.22; O 2.08 1.78 2.16", "imaginary_wavenumber_cm⁻¹": 650}, "end": {"hydrogen_is": "a hydroxyl", "hydrogen": [{"nearest_O_Å": 1.012, "next_O_Å": 1.56, "between_those_O_Å": 2.52, "nearest_O's_metals": "Zn at 2.02 Å (4 O), In at 2.13 Å (5 O), In at 2.48 Å (6 O)", "Bader_charge_e": 0.6}]}, "end_over_the_start_eV": {"r²SCAN": 0.81, "HSE06": 0.81, "DD-PBE0": 0.81, "HISS": 0.82}, "barrier_eV": {"r²SCAN": 1.16, "HSE06": 1.13, "DD-PBE0": 1.13, "HISS": 1.09, "HSE06, relaxed": 1.13}, "barrier's_range_across_methods": {"eV": 0.07, "percent_of_their_mean": 6}, "zero-point_change_eV": -0.01, "rates": {"100 °C": {"prefactor_THz": 22.0, "log10_of_the_rate_per_second": {"r²SCAN": -2.3, "HSE06": -1.9, "DD-PBE0": -1.9, "HISS": -1.4, "HSE06, relaxed": -1.9}, "range_in_decades": 1.0, "H's_rate_over_D's": 1.5}, "250 °C": {"prefactor_THz": 22.0, "log10_of_the_rate_per_second": {"r²SCAN": 2.2, "HSE06": 2.5, "DD-PBE0": 2.5, "HISS": 2.9, "HSE06, relaxed": 2.5}, "range_in_decades": 0.7, "H's_rate_over_D's": 1.4}, "400 °C": {"prefactor_THz": 23.0, "log10_of_the_rate_per_second": {"r²SCAN": 4.7, "HSE06": 4.9, "DD-PBE0": 4.9, "HISS": 5.2, "HSE06, relaxed": 4.9}, "range_in_decades": 0.5, "H's_rate_over_D's": 1.4}}, "notes": ["At the end, relaxing in HSE06 led to another structure, with a move of 1.0 Å, so that has no value."]}]}, {"charge": "−1", "start": {"hydrogen_is": "H on metal", "hydrogen": [{"nearest_O_Å": 2.326, "its_metals": "Zn at 1.54 Å (3 O), Ga at 2.05 Å (5 O)", "Bader_charge_e": -0.42}]}, "search": "22 relaxations at neighbouring places, 17 NEBs and 22 saddles", "ionising": "It can give electrons to the conduction band, as it becomes a hydroxyl. In r²SCAN the lowest such way found has its top 0.81 eV over the start. That is only an upper bound, and has no rate, since the band lies well over its true edge at this k-point.", "hops": [{"hop": "H moves among the metals", "saddles_on_the_way": 3, "H_moves_Å": [4.71], "film's_change": {"furthest_move": "O by 1.43 Å", "move_over_0.5_Å": "2 O and 1 In", "bonds_broken": "1 In–O and 1 Zn–O", "bonds_made": "2 Zn–O"}, "saddle": {"its_unstable_mode_moves_most": "O", "hydrogen": [{"nearest_O_Å": 2.394, "its_metals": "Zn at 1.56 Å (3 O), In at 2.41 Å (5 O)", "Bader_charge_e": -0.42}], "moving_O's_metals": "Ga at 1.85 Å (4 O), In at 2.07 Å (5 O)", "atoms_within_3.5_Å_of_the_moving_O_xyz": "O 0.00 0.00 0.00; Ga 1.22 -1.28 0.53; In -0.42 -0.69 -1.90; Zn -2.04 -0.91 1.21; Zn 2.21 1.20 -0.76; O 1.20 -2.09 -1.19; H -2.55 -0.86 -0.26; O 2.61 -0.08 0.86; O 0.55 1.32 2.43; O -2.05 0.83 -1.99; In 0.07 2.90 1.20; O 1.38 2.93 -0.53; O 1.15 -2.64 1.72; Ga -2.92 1.73 -0.52; O -1.60 3.08 -0.07", "imaginary_wavenumber_cm⁻¹": 154}, "end": {"hydrogen_is": "H on metal", "hydrogen": [{"nearest_O_Å": 2.514, "its_metals": "Zn at 1.78 Å (3 O), In at 1.89 Å (4 O)", "Bader_charge_e": -0.42}]}, "end_over_the_start_eV": {"r²SCAN": 0.22, "HSE06": 0.28, "DD-PBE0": 0.3, "HISS": 0.41, "HSE06, relaxed": 0.26}, "barrier_eV": {"r²SCAN": 0.37, "HSE06": 0.43, "DD-PBE0": 0.43, "HISS": 0.51, "HSE06, relaxed": 0.42}, "barrier's_range_across_methods": {"eV": 0.14, "percent_of_their_mean": 31}, "repeats": [{"method": "Exact exchange with RPA correlation in our DFT code, on r²SCAN's orbitals, with a screening cutoff of 200 eV and at the same k-point and structures. The program warns of so coarse a mesh, but in one InGaZnO₄ cell a 2×2×2 one moved a level and two barriers by under 0.01 eV (about 1% of a barrier).", "barrier_eV": 0.41}], "zero-point_change_eV": -0.04, "other_saddles_that_slow_it": [{"over_r²SCAN's_highest_eV": {"r²SCAN": -0.05, "HSE06": -0.02, "DD-PBE0": -0.01, "HISS": 0.05}, "imaginary_wavenumber_cm⁻¹": 99, "zero-point_change_eV": -0.09, "prefactor_THz": {"100 °C": 53.0, "250 °C": 32.0, "400 °C": 25.0}}], "rates": {"100 °C": {"prefactor_THz": 14.0, "log10_of_the_rate_per_second": {"r²SCAN": 8.1, "HSE06": 7.4, "DD-PBE0": 7.2, "HISS": 5.9, "HSE06, relaxed": 7.4}, "range_in_decades": 2.2, "H's_rate_over_D's": 1.1}, "250 °C": {"prefactor_THz": 12.0, "log10_of_the_rate_per_second": {"r²SCAN": 9.4, "HSE06": 8.9, "DD-PBE0": 8.8, "HISS": 7.8, "HSE06, relaxed": 8.9}, "range_in_decades": 1.6, "H's_rate_over_D's": 1.1}, "400 °C": {"prefactor_THz": 12.0, "log10_of_the_rate_per_second": {"r²SCAN": 10.2, "HSE06": 9.8, "DD-PBE0": 9.7, "HISS": 8.9, "HSE06, relaxed": 9.8}, "range_in_decades": 1.3, "H's_rate_over_D's": 1.1}}, "notes": ["Its rates, and H's over D's (in r²SCAN), count the other saddle given too, while the barrier and the prefactor beside them are those of r²SCAN's highest alone. A height over it is from single points at both saddles, as the search left them, with spin tested only at a narrow gap. Relaxed HSE06 takes HSE06's."]}, {"hop": "H moves among the metals", "saddles_on_the_way": 3, "H_moves_Å": [2.74], "film's_change": {"furthest_move": "O by 1.40 Å", "move_over_0.5_Å": "5 O", "bonds_broken": "1 Ga–O and 2 Zn–O", "bonds_made": "1 In–O and 3 Zn–O"}, "saddle": {"its_unstable_mode_moves_most": "H", "hydrogen": [{"nearest_O_Å": 2.32, "its_metals": "Ga at 1.67 Å (4 O), In at 2.17 Å (5 O)", "Bader_charge_e": -0.43}], "atoms_within_3.5_Å_of_the_moving_H_xyz": "H 0.00 0.00 0.00; Ga -1.64 0.26 -0.22; In 0.87 1.37 1.44; O -0.97 2.03 0.57; O 0.28 -2.28 0.38; O -1.32 -0.97 -1.78; O 2.18 1.36 -0.35; Zn 0.29 2.27 -1.44; O 1.26 -0.40 2.49; O -2.52 -0.19 1.40; In 0.29 -2.47 -1.71; Zn 3.12 -0.31 -0.63; Zn -1.12 -2.62 1.64; O 0.82 1.24 -3.04; O -2.92 1.38 -1.19", "imaginary_wavenumber_cm⁻¹": 109}, "end": {"hydrogen_is": "H on metal", "hydrogen": [{"nearest_O_Å": 2.288, "its_metals": "Ga at 1.69 Å (4 O), Zn at 1.70 Å (4 O)", "Bader_charge_e": -0.45}]}, "end_over_the_start_eV": {"r²SCAN": 0.63, "HSE06": 0.71, "DD-PBE0": 0.72, "HISS": 0.84, "HSE06, relaxed": 0.69}, "barrier_eV": {"r²SCAN": 0.93, "HSE06": 1.0, "DD-PBE0": 1.02, "HISS": 1.13, "HSE06, relaxed": 1.0}, "barrier's_range_across_methods": {"eV": 0.21, "percent_of_their_mean": 20}, "zero-point_change_eV": -0.06, "rates": {"100 °C": {"prefactor_THz": 41.0, "log10_of_the_rate_per_second": {"r²SCAN": 1.1, "HSE06": 0.1, "DD-PBE0": -0.1, "HISS": -1.7, "HSE06, relaxed": 0.1}, "range_in_decades": 2.8, "H's_rate_over_D's": 1.1}, "250 °C": {"prefactor_THz": 32.0, "log10_of_the_rate_per_second": {"r²SCAN": 4.6, "HSE06": 3.8, "DD-PBE0": 3.7, "HISS": 2.6, "HSE06, relaxed": 3.9}, "range_in_decades": 2.0, "H's_rate_over_D's": 1.1}, "400 °C": {"prefactor_THz": 28.0, "log10_of_the_rate_per_second": {"r²SCAN": 6.5, "HSE06": 5.9, "DD-PBE0": 5.8, "HISS": 5.0, "HSE06, relaxed": 6.0}, "range_in_decades": 1.5, "H's_rate_over_D's": 1.1}}}]}], "note_on_the_runs": "A run of rough relaxations has up to four, with the time of all and the steps of the longest.", "run_times": ["rough r²SCAN relaxations of a search, in our DFT code, 10 runs (172 atoms): 123 to 880 s each on 8 vCPUs (AMD EPYC).", "rough r²SCAN bands, with their saddles and descents, in our DFT code, 56 runs (172 atoms): 198 to 1,889 s each on 8 vCPUs (AMD EPYC, Intel Xeon).", "r²SCAN saddle search and single point, in our DFT code, 7 runs (172 atoms): 256 to 645 s each on 8 vCPUs (AMD EPYC, Intel Xeon).", "single points in HSE06, DD-PBE0, HISS, with the search for lower states, in our DFT code, 4 runs (172 atoms): 42 to 66 s each on one H100.", "HSE06 saddle search and single point, in our DFT code, 2 runs (172 atoms): 33 to 34 s each on one H100.", "r²SCAN relaxation and single point, in our DFT code, 6 runs (172 atoms): 148 to 651 s each on 8 vCPUs (AMD EPYC, Intel Xeon).", "HSE06 relaxation and single point, in our DFT code, 2 runs (172 atoms): 31 to 35 s each on one H100.", "the whole cell's rough r²SCAN force constants, by finite differences, in our DFT code, 6 runs (172 atoms): 183 to 243 s each on one H200.", "the whole cell's rough r²SCAN force constants, by finite differences, in our DFT code, 4 runs (172 atoms): 215 to 238 s each on one H100.", "single points in HSE06, DD-PBE0, HISS, with the search for lower states, in our DFT code, 8 runs (172 atoms): 41 to 59 s each on one H200.", "HSE06 saddle search and single point, in our DFT code, 4 runs (172 atoms): 31 to 48 s each on one H200.", "HSE06 relaxation and single point, in our DFT code, 4 runs (172 atoms): 24 to 39 s each on one H200.", "single point with r²SCAN, then the RPA, in our DFT code, 2 runs (172 atoms): 92 to 95 s each on one H200.", "single point with r²SCAN, then the RPA, in our DFT code, 2 runs (172 atoms): 104 s each on one H100.", "single points in r²SCAN, HSE06, DD-PBE0, HISS, with the search for lower states, in our DFT code, 4 runs (172 atoms): 68 to 70 s each on one H100."]}